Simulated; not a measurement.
{"material": "amorphous Si₆₀Al₄₀ oxide", "family": "silicate glasses and oxynitrides", "design": {"base": "Si", "second": "Al", "second_percent": 40, "third": null, "third_percent": 0, "fourth": null, "fourth_percent": 0, "nitrogen": 0}, "nominal_atomic_percent": {"Al": 14.29, "O": 64.29, "Si": 21.43}, "method": "One cell of this glass, which learned potentials quenched from the melt and DFT then relaxed. One cell's values scatter about the glass's. Springs kept the hot anions from pairing. So fast a quench leaves more disorder than a real glass has, and the composition may really crystallise or unmix. VASP then calculated the cells in r²SCAN+rVV10 at one k-point, without spin. A cell counts as relaxed if no force is over 0.15 eV/Å. A learned potential proposes how the ions follow a strain or a field, and directions in which it slides are pinned. That can leave one cell's modulus a fifth too high. The moduli are Voigt's averages, an upper bound. Neighbours are counted within 1.32 times the cation's usual distance to its three nearest anions, and their means are over the cations. The mean bond length averages each kind of bond's median. The formation energy is from the elements' crystals and molecules, whose runs had their own cutoff and k-meshes, with no correction. The electrons' responses are plain r²SCAN's. The spectrum is of independent electrons on a finer mesh, with the empty bands raised by HSE06's shift. Tauc's line is fitted where α is 30,000 to 200,000 per cm, and no gap is given where it ends well below the cells' lowest transitions. The index is at 633 nm, from ε∞ in a finite field, with that spectrum's dispersion.", "check_against_measurements": {"summary": "Against measurements on dense films and bulk glasses of oxides and oxynitrides, this method's mean error, and its root-mean-square error in a change, were: density 1% low and 5% (45 cases); Young's modulus 18% low and 21% (29 cases); index 1% high and 3% (34 cases); dielectric constant κ 3% low and 37% (76 cases); Tauc gap 13% low and 23% (31 cases, and 1 with no value). Over amorphous materials of all sorts, they were 1% high and 2% for 50 bond lengths, and 1% high and 13% for 53 coordination numbers. No formation energy or thermal conductivity was compared.", "properties": {"density": {"bar": "met", "least_change_taken_as_resolved": "12%"}, "Young's modulus": {"bar": "missed, with an error in a change of 21% (23% among films), against a bar of 11% and 64% for predicting no change", "least_change_taken_as_resolved": "26%"}, "refractive index": {"bar": "missed, with an error in a change of 4.1% among films, against a bar of 3.5% and 19% for predicting no change", "least_change_taken_as_resolved": "7%"}, "dielectric constant κ": {"bar": "missed, with an error in a change of 37% (45% among films), against a bar of 15% and 90% for predicting no change", "least_change_taken_as_resolved": "57%"}, "Tauc gap": {"bar": "missed, with an error in a change of 23%, against a bar of 9% and 39% for predicting no change", "least_change_taken_as_resolved": "26%"}, "mean bond length": {"bar": "missed, with an error in a change of 2.7% among films, against a bar of 2% and 22% for predicting no change", "least_change_taken_as_resolved": "4%"}, "mean coordination number": {"bar": "missed, with an error in a change of 13% (15% among films), against a bar of 10% and 69% for predicting no change", "least_change_taken_as_resolved": "17%"}}}, "atoms_in_the_cell": {"Al": 14, "O": 63, "Si": 21}, "density_g_per_cm3": 2.517, "youngs_modulus_gpa": 89.289, "mean_coordination": 4.143, "mean_bond_length_angstrom": 1.698, "formation_energy_ev_per_atom": -3.02, "static_dielectric_constant": 5.135, "refractive_index": 1.537, "tauc_gap_ev": 6.265, "bulk_modulus_gpa": 48.234, "shear_modulus_gpa": 37.47, "electronic_dielectric_constant": 2.333, "hse06_gap_between_levels_at_gamma_ev": 5.555, "failures": [], "structure_from_the_learned_potential": {"cubic_cell_side_angstrom": 10.967, "positions_angstrom": {"Al": [[9.341, 0.088, 5.105], [3.287, 5.154, 7.75], [1.176, 0.572, 4.562], [3.49, 7.873, 8.495], [9.662, 2.514, 6.987], [5.694, 3.486, 7.12], [0.339, 5.072, 2.546], [0.466, 4.801, 5.86], [5.324, 8.573, 2.05], [3.534, 3.3, 10.349], [7.926, 9.212, 7.565], [6.683, 1.092, 6.339], [4.901, 1.989, 1.7], [3.19, 1.733, 6.746]], "O": [[4.285, 6.71, 7.257], [10.64, 3.512, 2.799], [2.057, 10.444, 0.727], [5.739, 2.897, 2.919], [2.09, 6.663, 8.25], [6.337, 4.741, 8.049], [1.034, 5.405, 4.231], [10.679, 7.35, 9.294], [3.313, 6.94, 4.859], [5.87, 9.327, 0.519], [8.131, 7.296, 3.822], [1.969, 3.093, 9.691], [6.515, 0.698, 1.793], [0.055, 10.29, 5.361], [0.528, 0.893, 10.063], [10.25, 3.532, 5.491], [10.525, 7.667, 4.681], [8.295, 2.7, 3.832], [10.113, 6.263, 2.416], [3.483, 4.728, 3.502], [3.66, 8.975, 2.244], [6.347, 2.96, 5.589], [3.95, 4.92, 9.55], [2.109, 1.717, 5.417], [2.457, 1.096, 8.172], [4.23, 5.713, 1.048], [1.88, 10.594, 3.355], [7.357, 3.191, 9.972], [3.916, 0.675, 2.076], [6.236, 1.964, 7.984], [8.928, 9.344, 6.013], [9.916, 8.838, 2.494], [5.973, 6.711, 5.225], [7.06, 4.924, 3.849], [6.164, 6.43, 10.388], [10.785, 9.406, 10.788], [4.003, 9.468, 8.109], [8.593, 10.829, 3.375], [2.299, 4.907, 6.15], [10.628, 0.285, 1.57], [0.138, 2.285, 7.864], [10.475, 1.336, 4.291], [6.594, 0.639, 4.652], [6.554, 10.312, 7.144], [8.62, 1.175, 6.334], [4.605, 0.642, 6.473], [6.833, 0.491, 10.111], [8.628, 3.604, 7.723], [1.734, 5.115, 1.567], [7.166, 7.795, 8.252], [8.376, 5.634, 9.402], [4.724, 8.954, 5.752], [5.817, 6.975, 2.568], [10.849, 5.708, 7.17], [4.977, 2.219, 10.482], [3.824, 7.509, 10.111], [8.482, 7.904, 10.541], [9.225, 9.57, 8.656], [0.437, 8.291, 7.028], [8.363, 10.24, 0.84], [3.945, 3.439, 7.253], [3.601, 3.284, 1.207], [6.328, 9.447, 3.188]], "Si": [[4.896, 10.067, 6.926], [9.774, 8.611, 9.827], [10.509, 8.807, 5.809], [2.633, 5.511, 4.626], [9.438, 10.27, 2.013], [6.723, 6.504, 3.776], [0.49, 6.949, 7.97], [7.719, 4.313, 8.798], [2.91, 10.386, 2.139], [9.889, 2.826, 3.99], [3.247, 4.748, 1.874], [0.57, 10.769, 0.269], [6.37, 1.955, 9.637], [6.799, 3.352, 4.012], [6.828, 10.574, 0.503], [1.251, 1.824, 8.941], [4.582, 6.186, 10.522], [4.621, 7.353, 5.75], [9.635, 7.472, 3.306], [7.492, 6.987, 9.625], [6.862, 10.904, 3.287]]}}, "structure_relaxed_by_dft": {"cubic_cell_side_angstrom": 10.924, "positions_angstrom": {"Al": [[9.301, 0.077, 5.092], [3.253, 5.114, 7.739], [1.17, 0.577, 4.55], [3.473, 7.822, 8.48], [9.604, 2.504, 6.935], [5.687, 3.499, 7.087], [0.313, 5.059, 2.521], [0.438, 4.765, 5.843], [5.296, 8.531, 2.02], [3.529, 3.288, 10.304], [7.897, 9.182, 7.547], [6.635, 1.087, 6.309], [4.879, 1.973, 1.677], [3.184, 1.745, 6.698]], "O": [[4.256, 6.67, 7.232], [10.596, 3.486, 2.754], [2.07, 10.458, 0.727], [5.703, 2.903, 2.885], [2.078, 6.597, 8.252], [6.319, 4.743, 8.042], [0.999, 5.366, 4.214], [10.637, 7.326, 9.285], [3.268, 6.907, 4.838], [5.852, 9.279, 0.495], [8.096, 7.31, 3.834], [1.998, 3.107, 9.555], [6.497, 0.707, 1.764], [0.07, 10.26, 5.371], [0.528, 0.936, 10.021], [10.179, 3.513, 5.444], [10.505, 7.641, 4.671], [8.251, 2.66, 3.784], [10.038, 6.243, 2.402], [3.45, 4.671, 3.504], [3.63, 8.906, 2.218], [6.322, 2.972, 5.555], [3.958, 4.892, 9.518], [2.102, 1.75, 5.37], [2.439, 1.06, 8.099], [4.234, 5.64, 1.061], [1.868, 10.532, 3.359], [7.353, 3.171, 9.941], [3.937, 0.645, 2.12], [6.213, 1.969, 7.945], [8.901, 9.303, 6.003], [9.904, 8.823, 2.491], [5.923, 6.654, 5.192], [7.078, 4.912, 3.813], [6.159, 6.403, 10.381], [10.767, 9.397, 10.755], [3.976, 9.421, 8.086], [8.546, 10.781, 3.372], [2.264, 4.87, 6.142], [10.591, 0.328, 1.571], [0.136, 2.285, 7.789], [10.431, 1.315, 4.264], [6.531, 0.654, 4.623], [6.525, 10.267, 7.118], [8.565, 1.164, 6.308], [4.589, 0.646, 6.443], [6.825, 0.474, 10.042], [8.592, 3.604, 7.676], [1.719, 5.114, 1.557], [7.162, 7.757, 8.232], [8.374, 5.613, 9.397], [4.692, 8.919, 5.72], [5.813, 6.945, 2.534], [10.78, 5.677, 7.151], [4.974, 2.21, 10.463], [3.809, 7.469, 10.101], [8.456, 7.891, 10.537], [9.192, 9.557, 8.64], [0.463, 8.252, 7.023], [8.344, 10.207, 0.834], [3.939, 3.424, 7.217], [3.537, 3.229, 1.2], [6.283, 9.414, 3.161]], "Si": [[4.867, 10.025, 6.903], [9.744, 8.597, 9.811], [10.489, 8.773, 5.808], [2.595, 5.47, 4.615], [9.413, 10.252, 2.014], [6.707, 6.483, 3.755], [0.483, 6.903, 7.962], [7.708, 4.305, 8.776], [2.905, 10.334, 2.145], [9.842, 2.801, 3.944], [3.219, 4.7, 1.874], [0.579, 10.77, 0.273], [6.36, 1.944, 9.595], [6.772, 3.346, 3.975], [6.81, 10.528, 0.486], [1.249, 1.822, 8.865], [4.579, 6.148, 10.502], [4.581, 7.316, 5.723], [9.6, 7.461, 3.303], [7.481, 6.961, 9.616], [6.818, 10.87, 3.266]]}}, "run_times": ["melt and quench on the learned potential PET-MAD-S 1.6 (with VASP's single points, to correct its pressure), 6 runs (98 atoms): 2,719 to 3,607 s each on 4 vCPUs (Intel Xeon).", "r²SCAN+rVV10 relaxation in VASP, 6 runs (98 atoms): 172 to 397 s each on 16 vCPUs (AMD EPYC, Intel Xeon).", "r²SCAN response to a field in VASP, 4 runs (98 atoms): 1,221 to 1,732 s each on 16 vCPUs (AMD EPYC).", "r²SCAN+rVV10 force constants in VASP, 4 runs (98 atoms): 395 to 569 s each on 16 vCPUs (AMD EPYC, Intel Xeon).", "r²SCAN+rVV10 elastic constants in VASP, 6 runs (98 atoms): 584 to 1,011 s each on 16 vCPUs (AMD EPYC, Intel Xeon).", "HSE06 levels in VASP, 4 runs (98 atoms): 61 to 290 s each on 16 vCPUs (AMD EPYC, Intel Xeon).", "r²SCAN optical spectrum in VASP, 4 runs (98 atoms): 350 to 1,149 s each on 16 vCPUs (AMD EPYC, Intel Xeon).", "r²SCAN response to a field in VASP (again, by damped steps, as the Born charges had missed their sum rule) (98 atoms): 1,344 s on 16 vCPUs (AMD EPYC)."]}